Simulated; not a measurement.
{"formula": "TiZn2Al", "space_group": "P4/mmm", "property": "plasma frequency and Fermi velocity", "method": {"name": "r²SCAN", "program": "The DFT code and BoltzTraP2 26.3.1", "known_error": "In our tests on 28 metals, its plasma frequencies missed the measured ones by 13% in the median and were mostly too high, most of all in the magnets Fe and FeSn, at 1.7 and 2.6 times the measured."}, "notes": ["BoltzTraP2 interpolated the bands from 320 irreducible k-points. The sums over the Fermi surface are at 300 K, without spin–orbit coupling. The plasma frequency is Drude's, unscreened. All electrons are taken to have one mean free path λ, which isn't calculated. Correlations that make electrons heavier are left out."], "values": {"plasma_frequency_eV": 4.68, "rms_fermi_velocity_1e5_m_per_s": 5.89, "resistivity_times_mean_free_path_1e-16_ohm_m2": 14.3, "lowest_plasma_frequency_eV": 4.23, "highest_plasma_frequency_eV": 4.89, "resistivity_times_mean_free_path_along_best_axis_1e-16_ohm_m2": 13.0, "resistivity_times_mean_free_path_along_worst_axis_1e-16_ohm_m2": 18.1}, "structure": {"cell": {"a": 3.869, "c": 3.941}, "sites": [["Ti", "1a", 0, 0, 0], ["Zn", "2e", 0, 0.5, 0.5], ["Al", "1c", 0.5, 0.5, 0]], "relaxed_in": "r²SCAN", "starting_structure": "a calculated one from the Alexandria database"}, "ground_state": {"method": "r²SCAN", "program": "dft", "energy_above_hull_meV_per_atom": 0, "magnetic_order": "none"}, "notes_on_the_results": {"notes": ["The plasma frequency is 4.89 eV in the ab plane and 4.23 along c, with a root mean square of 4.68. On their own k-mesh, these sums have 0.36 states per eV and atom at the Fermi level.", "The resistivity times λ is 13.0 × 10⁻¹⁶ Ω m² in the ab plane and 18.1 along c, with a harmonic mean of 14.3."]}, "run_times": {"this_property": ["r²SCAN single point with band energies, 3 runs (4 atoms, 686 k-points): from 10 s (bands at 320 k-points) to 11 s (bands at 128 k-points) on 4 vCPUs (AMD EPYC), summing to 31 s.", "BoltzTraP2, band interpolation and Boltzmann transport, 2 runs (4 atoms, 3 bands): 13 s (128 irreducible k-points) and 14 s (320 irreducible k-points) on 4 vCPUs (AMD EPYC).", "Together these used 3.9 vCPU-minutes."]}}